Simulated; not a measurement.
{"series": "Core levels of the products of the adsorption of ZrCp(NMe2)3 on amorphous SiO₂", "what_changes": "how the surface is ended", "about": "These values are gathered from the members' own records, and the series may have further members that aren't given here. A pair of members is compared in the methods that have both. The methods disagree on it if two put it in opposite orders, each by more than any stated margin, and it's otherwise too close to tell if one is within that margin. Signs are counted likewise. A percentage is null where the mean size is within the margin. Agreement between methods doesn't show that they're right.", "quantities": [{"quantity": "Zr 3d5/2 binding energy from the clean face's vacuum level, in eV", "methods_and_checks": ["Plane-wave PAW DFT in VASP 6.6.1, as the difference of total energies with and without a core hole, corrected on a surface for the hole's periodic images. Each functional takes the same structure, which r²SCAN+rVV10 in our DFT code relaxed, mostly from a learned potential's proposal. Each element's binding energies are tied to one measured line, so the functionals' agreement on their size shows little, and it's their changes between members that test them. The runs have a frozen core, and on our test molecules r²SCAN's 2p shifts of Al, Si, P and S were on average 6 to 7% larger than all-electron PySCF's, by up to 0.6 eV, and some metals' were off by as large a share or more. A small shift whose initial- and final-state parts nearly cancel can be off by a larger one. A member with unlike atoms of an element gives the sort that its note names. Unless the quantity names an element, that atom can be of another element from one member to the next, as the one that binds comes first. Outside metals each face has its own zero, its vacuum level, so a change of binding energy between faces includes that of their potentials, and spectra wouldn't show it as it stands. Members can differ in their site and coverage, and their own records have the known errors."], "members": [{"member": "amorphous SiO₂ with 4.1 OH per nm²", "note": "3d5/2 of Zr in C11H24N3Zr, bonded to 3 N and 5 C, and to O of the surface; its sort is unchecked against measurements", "r²SCAN": 185.95, "HSE06": 185.9, "PBEsol": 185.63}, {"member": "dried amorphous SiO₂, with strained, exposed Si and 1.4 free OH per nm²", "note": "3d5/2 of Zr in C9H17N2Zr, bonded to 2 N and 5 C, and to O of the surface; its sort is unchecked against measurements", "r²SCAN": 186.05, "HSE06": 185.98, "PBEsol": 185.76}], "agreement": {"margin": 0.1, "all methods": {"on_each_member's_sign": {"agree": 2, "disagree": 0}, "on_each_pair's_order": {"agree": 0, "disagree": 0, "too_close_to_tell": 1}}, "HSE06 against r²SCAN": {"on_each_member's_sign": {"agree": 2, "disagree": 0}, "on_each_pair's_order": {"agree": 0, "disagree": 0, "too_close_to_tell": 1}, "mean_difference": -0.06, "mean_absolute_difference_as_percent_of_the_mean_size": 0.0, "mean_absolute_difference_in_changes_between_members_as_percent_of_their_mean_size": 20.0}, "PBEsol against r²SCAN": {"on_each_member's_sign": {"agree": 2, "disagree": 0}, "on_each_pair's_order": {"agree": 0, "disagree": 0, "too_close_to_tell": 1}, "mean_difference": -0.305, "mean_absolute_difference_as_percent_of_the_mean_size": 0.2, "mean_absolute_difference_in_changes_between_members_as_percent_of_their_mean_size": 30.0}}}, {"quantity": "shift from free ZrCp(NMe2)3's Zr bonded to 3 N and 5 C, in eV", "methods_and_checks": ["Plane-wave PAW DFT in VASP 6.6.1, as the difference of total energies with and without a core hole, corrected on a surface for the hole's periodic images. Each functional takes the same structure, which r²SCAN+rVV10 in our DFT code relaxed, mostly from a learned potential's proposal. Each element's binding energies are tied to one measured line, so the functionals' agreement on their size shows little, and it's their changes between members that test them. The runs have a frozen core, and on our test molecules r²SCAN's 2p shifts of Al, Si, P and S were on average 6 to 7% larger than all-electron PySCF's, by up to 0.6 eV, and some metals' were off by as large a share or more. A small shift whose initial- and final-state parts nearly cancel can be off by a larger one. A member with unlike atoms of an element gives the sort that its note names. Unless the quantity names an element, that atom can be of another element from one member to the next, as the one that binds comes first. Outside metals each face has its own zero, its vacuum level, so a change of binding energy between faces includes that of their potentials, and spectra wouldn't show it as it stands. Members can differ in their site and coverage, and their own records have the known errors."], "members": [{"member": "amorphous SiO₂ with 4.1 OH per nm²", "note": "3d5/2 of Zr in C11H24N3Zr, bonded to 3 N and 5 C, and to O of the surface; counted from free ZrCp(NMe2)3's Zr bonded to 3 N and 5 C; its sort is unchecked against measurements", "r²SCAN": 0.49, "HSE06": 0.5, "PBEsol": 0.44}, {"member": "dried amorphous SiO₂, with strained, exposed Si and 1.4 free OH per nm²", "note": "3d5/2 of Zr in C9H17N2Zr, bonded to 2 N and 5 C, and to O of the surface; counted from free ZrCp(NMe2)3's Zr bonded to 3 N and 5 C; its sort is unchecked against measurements", "r²SCAN": 0.59, "HSE06": 0.59, "PBEsol": 0.57}], "agreement": {"margin": 0.1, "all methods": {"on_each_member's_sign": {"agree": 2, "disagree": 0}, "on_each_pair's_order": {"agree": 0, "disagree": 0, "too_close_to_tell": 1}}, "HSE06 against r²SCAN": {"on_each_member's_sign": {"agree": 2, "disagree": 0}, "on_each_pair's_order": {"agree": 0, "disagree": 0, "too_close_to_tell": 1}, "mean_difference": 0.005, "mean_absolute_difference_as_percent_of_the_mean_size": 0.9, "mean_absolute_difference_in_changes_between_members_as_percent_of_their_mean_size": null}, "PBEsol against r²SCAN": {"on_each_member's_sign": {"agree": 2, "disagree": 0}, "on_each_pair's_order": {"agree": 0, "disagree": 0, "too_close_to_tell": 1}, "mean_difference": -0.035, "mean_absolute_difference_as_percent_of_the_mean_size": 6.5, "mean_absolute_difference_in_changes_between_members_as_percent_of_their_mean_size": null}}}, {"quantity": "N 1s binding energy from the clean face's vacuum level, in eV", "methods_and_checks": ["Plane-wave PAW DFT in VASP 6.6.1, as the difference of total energies with and without a core hole, corrected on a surface for the hole's periodic images. Each functional takes the same structure, which r²SCAN+rVV10 in our DFT code relaxed, mostly from a learned potential's proposal. Each element's binding energies are tied to one measured line, so the functionals' agreement on their size shows little, and it's their changes between members that test them. The runs have a frozen core, and on our test molecules r²SCAN's 2p shifts of Al, Si, P and S were on average 6 to 7% larger than all-electron PySCF's, by up to 0.6 eV, and some metals' were off by as large a share or more. A small shift whose initial- and final-state parts nearly cancel can be off by a larger one. A member with unlike atoms of an element gives the sort that its note names. Unless the quantity names an element, that atom can be of another element from one member to the next, as the one that binds comes first. Outside metals each face has its own zero, its vacuum level, so a change of binding energy between faces includes that of their potentials, and spectra wouldn't show it as it stands. Members can differ in their site and coverage, and their own records have the known errors."], "members": [{"member": "amorphous SiO₂ with 4.1 OH per nm²", "note": "1s of N in C11H24N3Zr, bonded to H, 2 C and Zr; its sort is unchecked against measurements", "r²SCAN": 404.8, "HSE06": 404.86, "PBEsol": 404.82}, {"member": "dried amorphous SiO₂, with strained, exposed Si and 1.4 free OH per nm²", "note": "1s of N in C2H6N, bonded to 2 C, and to Si of the surface; its sort is unchecked against measurements", "r²SCAN": 404.14, "HSE06": 404.22, "PBEsol": 404.27}], "agreement": {"margin": 0.1, "all methods": {"on_each_member's_sign": {"agree": 2, "disagree": 0}, "on_each_pair's_order": {"agree": 1, "disagree": 0}}, "HSE06 against r²SCAN": {"on_each_member's_sign": {"agree": 2, "disagree": 0}, "on_each_pair's_order": {"agree": 1, "disagree": 0}, "mean_difference": 0.07, "mean_absolute_difference_as_percent_of_the_mean_size": 0.0, "mean_absolute_difference_in_changes_between_members_as_percent_of_their_mean_size": 3.0}, "PBEsol against r²SCAN": {"on_each_member's_sign": {"agree": 2, "disagree": 0}, "on_each_pair's_order": {"agree": 1, "disagree": 0}, "mean_difference": 0.075, "mean_absolute_difference_as_percent_of_the_mean_size": 0.0, "mean_absolute_difference_in_changes_between_members_as_percent_of_their_mean_size": 16.7}}}, {"quantity": "shift from free ZrCp(NMe2)3's N bonded to 2 C and Zr, in eV", "methods_and_checks": ["Plane-wave PAW DFT in VASP 6.6.1, as the difference of total energies with and without a core hole, corrected on a surface for the hole's periodic images. Each functional takes the same structure, which r²SCAN+rVV10 in our DFT code relaxed, mostly from a learned potential's proposal. Each element's binding energies are tied to one measured line, so the functionals' agreement on their size shows little, and it's their changes between members that test them. The runs have a frozen core, and on our test molecules r²SCAN's 2p shifts of Al, Si, P and S were on average 6 to 7% larger than all-electron PySCF's, by up to 0.6 eV, and some metals' were off by as large a share or more. A small shift whose initial- and final-state parts nearly cancel can be off by a larger one. A member with unlike atoms of an element gives the sort that its note names. Unless the quantity names an element, that atom can be of another element from one member to the next, as the one that binds comes first. Outside metals each face has its own zero, its vacuum level, so a change of binding energy between faces includes that of their potentials, and spectra wouldn't show it as it stands. Members can differ in their site and coverage, and their own records have the known errors."], "members": [{"member": "amorphous SiO₂ with 4.1 OH per nm²", "note": "1s of N in C11H24N3Zr, bonded to H, 2 C and Zr; counted from free ZrCp(NMe2)3's N bonded to 2 C and Zr (the mean of 3 such atoms, at 402.79 eV in r²SCAN, which lie from 402.59 to 402.92); its sort is unchecked against measurements", "r²SCAN": 2.01, "HSE06": 2.05, "PBEsol": 1.83}, {"member": "dried amorphous SiO₂, with strained, exposed Si and 1.4 free OH per nm²", "note": "1s of N in C2H6N, bonded to 2 C, and to Si of the surface; counted from free ZrCp(NMe2)3's N bonded to 2 C and Zr (the mean of 3 such atoms, at 402.79 eV in r²SCAN, which lie from 402.59 to 402.92); its sort is unchecked against measurements", "r²SCAN": 1.35, "HSE06": 1.41, "PBEsol": 1.28}], "agreement": {"margin": 0.1, "all methods": {"on_each_member's_sign": {"agree": 2, "disagree": 0}, "on_each_pair's_order": {"agree": 1, "disagree": 0}}, "HSE06 against r²SCAN": {"on_each_member's_sign": {"agree": 2, "disagree": 0}, "on_each_pair's_order": {"agree": 1, "disagree": 0}, "mean_difference": 0.05, "mean_absolute_difference_as_percent_of_the_mean_size": 3.0, "mean_absolute_difference_in_changes_between_members_as_percent_of_their_mean_size": 3.0}, "PBEsol against r²SCAN": {"on_each_member's_sign": {"agree": 2, "disagree": 0}, "on_each_pair's_order": {"agree": 1, "disagree": 0}, "mean_difference": -0.125, "mean_absolute_difference_as_percent_of_the_mean_size": 7.4, "mean_absolute_difference_in_changes_between_members_as_percent_of_their_mean_size": 16.7}}}, {"quantity": "C 1s binding energy from the clean face's vacuum level, in eV", "methods_and_checks": ["Plane-wave PAW DFT in VASP 6.6.1, as the difference of total energies with and without a core hole, corrected on a surface for the hole's periodic images. Each functional takes the same structure, which r²SCAN+rVV10 in our DFT code relaxed, mostly from a learned potential's proposal. Each element's binding energies are tied to one measured line, so the functionals' agreement on their size shows little, and it's their changes between members that test them. The runs have a frozen core, and on our test molecules r²SCAN's 2p shifts of Al, Si, P and S were on average 6 to 7% larger than all-electron PySCF's, by up to 0.6 eV, and some metals' were off by as large a share or more. A small shift whose initial- and final-state parts nearly cancel can be off by a larger one. A member with unlike atoms of an element gives the sort that its note names. Unless the quantity names an element, that atom can be of another element from one member to the next, as the one that binds comes first. Outside metals each face has its own zero, its vacuum level, so a change of binding energy between faces includes that of their potentials, and spectra wouldn't show it as it stands. Members can differ in their site and coverage, and their own records have the known errors."], "members": [{"member": "amorphous SiO₂ with 4.1 OH per nm²", "note": "1s of C in C11H24N3Zr, bonded to 3 H and N; the mean of 2 at 290.40 and 4 at 290.77 in r²SCAN; its sort is unchecked against measurements", "r²SCAN": 290.65, "HSE06": 290.66, "PBEsol": 290.57}, {"member": "dried amorphous SiO₂, with strained, exposed Si and 1.4 free OH per nm²", "note": "1s of C in C2H6N, bonded to 3 H and N; its sort is unchecked against measurements", "r²SCAN": 291.1, "HSE06": 291.13, "PBEsol": 291.05}], "agreement": {"margin": 0.1, "all methods": {"on_each_member's_sign": {"agree": 2, "disagree": 0}, "on_each_pair's_order": {"agree": 1, "disagree": 0}}, "HSE06 against r²SCAN": {"on_each_member's_sign": {"agree": 2, "disagree": 0}, "on_each_pair's_order": {"agree": 1, "disagree": 0}, "mean_difference": 0.02, "mean_absolute_difference_as_percent_of_the_mean_size": 0.0, "mean_absolute_difference_in_changes_between_members_as_percent_of_their_mean_size": 4.4}, "PBEsol against r²SCAN": {"on_each_member's_sign": {"agree": 2, "disagree": 0}, "on_each_pair's_order": {"agree": 1, "disagree": 0}, "mean_difference": -0.065, "mean_absolute_difference_as_percent_of_the_mean_size": 0.0, "mean_absolute_difference_in_changes_between_members_as_percent_of_their_mean_size": 6.7}}}, {"quantity": "shift from free ZrCp(NMe2)3's C bonded to 3 H and N, in eV", "methods_and_checks": ["Plane-wave PAW DFT in VASP 6.6.1, as the difference of total energies with and without a core hole, corrected on a surface for the hole's periodic images. Each functional takes the same structure, which r²SCAN+rVV10 in our DFT code relaxed, mostly from a learned potential's proposal. Each element's binding energies are tied to one measured line, so the functionals' agreement on their size shows little, and it's their changes between members that test them. The runs have a frozen core, and on our test molecules r²SCAN's 2p shifts of Al, Si, P and S were on average 6 to 7% larger than all-electron PySCF's, by up to 0.6 eV, and some metals' were off by as large a share or more. A small shift whose initial- and final-state parts nearly cancel can be off by a larger one. A member with unlike atoms of an element gives the sort that its note names. Unless the quantity names an element, that atom can be of another element from one member to the next, as the one that binds comes first. Outside metals each face has its own zero, its vacuum level, so a change of binding energy between faces includes that of their potentials, and spectra wouldn't show it as it stands. Members can differ in their site and coverage, and their own records have the known errors."], "members": [{"member": "amorphous SiO₂ with 4.1 OH per nm²", "note": "1s of C in C11H24N3Zr, bonded to 3 H and N; the mean of 2 at -0.41 and 4 at -0.04 in r²SCAN; counted from free ZrCp(NMe2)3's C bonded to 3 H and N; its sort is unchecked against measurements", "r²SCAN": -0.16, "HSE06": -0.14, "PBEsol": -0.23}, {"member": "dried amorphous SiO₂, with strained, exposed Si and 1.4 free OH per nm²", "note": "1s of C in C2H6N, bonded to 3 H and N; counted from free ZrCp(NMe2)3's C bonded to 3 H and N; its sort is unchecked against measurements", "r²SCAN": 0.29, "HSE06": 0.33, "PBEsol": 0.25}], "agreement": {"margin": 0.1, "all methods": {"on_each_member's_sign": {"agree": 2, "disagree": 0}, "on_each_pair's_order": {"agree": 1, "disagree": 0}}, "HSE06 against r²SCAN": {"on_each_member's_sign": {"agree": 2, "disagree": 0}, "on_each_pair's_order": {"agree": 1, "disagree": 0}, "mean_difference": 0.03, "mean_absolute_difference_as_percent_of_the_mean_size": 13.3, "mean_absolute_difference_in_changes_between_members_as_percent_of_their_mean_size": 4.4}, "PBEsol against r²SCAN": {"on_each_member's_sign": {"agree": 2, "disagree": 0}, "on_each_pair's_order": {"agree": 1, "disagree": 0}, "mean_difference": -0.055, "mean_absolute_difference_as_percent_of_the_mean_size": 24.4, "mean_absolute_difference_in_changes_between_members_as_percent_of_their_mean_size": 6.7}}}, {"quantity": "shift from free ZrCp(NMe2)3's C bonded to H, 2 C and Zr, in eV", "methods_and_checks": ["Plane-wave PAW DFT in VASP 6.6.1, as the difference of total energies with and without a core hole, corrected on a surface for the hole's periodic images. Each functional takes the same structure, which r²SCAN+rVV10 in our DFT code relaxed, mostly from a learned potential's proposal. Each element's binding energies are tied to one measured line, so the functionals' agreement on their size shows little, and it's their changes between members that test them. The runs have a frozen core, and on our test molecules r²SCAN's 2p shifts of Al, Si, P and S were on average 6 to 7% larger than all-electron PySCF's, by up to 0.6 eV, and some metals' were off by as large a share or more. A small shift whose initial- and final-state parts nearly cancel can be off by a larger one. A member with unlike atoms of an element gives the sort that its note names. Unless the quantity names an element, that atom can be of another element from one member to the next, as the one that binds comes first. Outside metals each face has its own zero, its vacuum level, so a change of binding energy between faces includes that of their potentials, and spectra wouldn't show it as it stands. Members can differ in their site and coverage, and their own records have the known errors."], "members": [{"member": "amorphous SiO₂ with 4.1 OH per nm²", "note": "1s of C in C11H24N3Zr, bonded to H, 2 C and Zr; counted from free ZrCp(NMe2)3's C bonded to H, 2 C and Zr; its sort is unchecked against measurements", "r²SCAN": -0.1, "HSE06": -0.11, "PBEsol": -0.12}, {"member": "dried amorphous SiO₂, with strained, exposed Si and 1.4 free OH per nm²", "note": "1s of C in C9H17N2Zr, bonded to H, 2 C and Zr; counted from free ZrCp(NMe2)3's C bonded to H, 2 C and Zr; its sort is unchecked against measurements", "r²SCAN": 0.01, "HSE06": 0.01, "PBEsol": 0.0}], "agreement": {"margin": 0.1, "all methods": {"on_each_member's_sign": {"agree": 0, "disagree": 0, "too_close_to_tell": 2}, "on_each_pair's_order": {"agree": 1, "disagree": 0}}, "HSE06 against r²SCAN": {"on_each_member's_sign": {"agree": 0, "disagree": 0, "too_close_to_tell": 2}, "on_each_pair's_order": {"agree": 1, "disagree": 0}, "mean_difference": -0.005, "mean_absolute_difference_as_percent_of_the_mean_size": null, "mean_absolute_difference_in_changes_between_members_as_percent_of_their_mean_size": 9.1}, "PBEsol against r²SCAN": {"on_each_member's_sign": {"agree": 0, "disagree": 0, "too_close_to_tell": 2}, "on_each_pair's_order": {"agree": 1, "disagree": 0}, "mean_difference": -0.015, "mean_absolute_difference_as_percent_of_the_mean_size": null, "mean_absolute_difference_in_changes_between_members_as_percent_of_their_mean_size": 9.1}}}, {"quantity": "shift from the substrate's own line, of a surface atom that the species has changed, in eV", "methods_and_checks": ["Plane-wave PAW DFT in VASP 6.6.1, as the difference of total energies with and without a core hole, corrected on a surface for the hole's periodic images. Each functional takes the same structure, which r²SCAN+rVV10 in our DFT code relaxed, mostly from a learned potential's proposal. Each element's binding energies are tied to one measured line, so the functionals' agreement on their size shows little, and it's their changes between members that test them. The runs have a frozen core, and on our test molecules r²SCAN's 2p shifts of Al, Si, P and S were on average 6 to 7% larger than all-electron PySCF's, by up to 0.6 eV, and some metals' were off by as large a share or more. A small shift whose initial- and final-state parts nearly cancel can be off by a larger one. A member with unlike atoms of an element gives the sort that its note names. Unless the quantity names an element, that atom can be of another element from one member to the next, as the one that binds comes first. Outside metals each face has its own zero, its vacuum level, so a change of binding energy between faces includes that of their potentials, and spectra wouldn't show it as it stands. Members can differ in their site and coverage, and their own records have the known errors."], "members": [{"member": "amorphous SiO₂ with 4.1 OH per nm²", "note": "1s of surface O bonded to Si, and to Zr of the species; its sort is unchecked against measurements", "r²SCAN": -2.02, "HSE06": -2.01, "PBEsol": -1.91}, {"member": "dried amorphous SiO₂, with strained, exposed Si and 1.4 free OH per nm²", "note": "2p3/2 of surface Si bonded to 3 O, and to N of the species; its sort is unchecked against measurements", "r²SCAN": -0.68, "HSE06": -0.67, "PBEsol": -0.66}], "agreement": {"margin": 0.1, "all methods": {"on_each_member's_sign": {"agree": 2, "disagree": 0}, "on_each_pair's_order": {"agree": 1, "disagree": 0}}, "HSE06 against r²SCAN": {"on_each_member's_sign": {"agree": 2, "disagree": 0}, "on_each_pair's_order": {"agree": 1, "disagree": 0}, "mean_difference": 0.01, "mean_absolute_difference_as_percent_of_the_mean_size": 0.7, "mean_absolute_difference_in_changes_between_members_as_percent_of_their_mean_size": 0.0}, "PBEsol against r²SCAN": {"on_each_member's_sign": {"agree": 2, "disagree": 0}, "on_each_pair's_order": {"agree": 1, "disagree": 0}, "mean_difference": 0.065, "mean_absolute_difference_as_percent_of_the_mean_size": 4.8, "mean_absolute_difference_in_changes_between_members_as_percent_of_their_mean_size": 6.7}}}]}